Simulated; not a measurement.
{"formula": "C5H12BrNO", "space_group": "P2_1/m", "property": "band gap", "method": {"name": "HSE06, without phonons or spin–orbit coupling, but for the values that name the coupling", "program": "dft", "known_error": "In our tests on crystals of molecules or rare-gas atoms, HSE06's gap was 2 to 4.6 eV narrower than our G₀W₀'s and 3.8 narrower than one measured band gap, though 0.3 above one edge of absorption."}, "notes": ["The change that spin–orbit coupling makes to the gap is from HSE06 made self-consistent with it.", "Coordinates of k are in the reciprocal axes of the conventional cell."], "values": {"band_gap_eV": 6.3, "gap_type": "indirect", "valence_top_at": "zone-boundary point k = (0.5, 0, 0)", "conduction_bottom_at": "Γ", "least_direct_gap_eV": 6.36, "least_direct_gap_at": "Γ", "band_gap_with_spin_orbit_eV": 6.18, "valence_top_with_spin_orbit_at": "zone-boundary point k = (0.5, 0, −0.5)", "least_direct_gap_with_spin_orbit_eV": 6.26}, "structure": {"cell": {"a": 7.216, "b": 7.213, "c": 7.3, "beta": 92.77}, "sites": [["C", "2e", 0.0567, 0.25, 0.197], ["C", "4f", 0.2399, 0.5795, 0.8255], ["C", "4f", 0.442, 0.5891, 0.7799], ["H", "2e", 0.0627, 0.25, 0.0481], ["H", "2e", 0.8547, 0.25, 0.3872], ["H", "4f", 0.1216, 0.1254, 0.2548], ["H", "4f", 0.1694, 0.0393, 0.7608], ["H", "4f", 0.2246, 0.5752, 0.9737], ["H", "4f", 0.4545, 0.5908, 0.6305], ["H", "4f", 0.4842, 0.5321, 0.1654], ["O", "2e", 0.4715, 0.25, 0.1418], ["N", "2e", 0.8586, 0.25, 0.2431], ["Br", "2e", 0.8411, 0.25, 0.6794]], "relaxed_in": "r²SCAN+rVV10", "starting_structure": "a measured one from the Crystallography Open Database"}, "ground_state": {"method": "r²SCAN+rVV10", "program": "dft", "energy_above_hull_meV_per_atom": 155, "band_gap_eV": 5.46, "magnetic_order": "none"}, "notes_on_the_results": {"notes": ["The remaining notes are on the crystal's structure and ground state.", "Its volume ends 5% smaller than in the measured structure from which it began. The calculation leaves out thermal and zero-point expansion."]}, "run_times": {"this_property": ["HSE06 single point with band energies, 2 runs (40 atoms): 21 s (12 k-points, bands at 7 k-points) and 22 s (3×3×3 k-mesh, bands at 8 k-points) on 16 vCPUs.", "r²SCAN+SOC single point with band energies (40 atoms, 3×3×3 k-mesh, with a search for the band edges over many further k-points): 16 s on 16 vCPUs (AMD EPYC).", "HSE06+SOC single point with band energies (40 atoms, 12 k-points, bands at 2 k-points): 93 s on 16 vCPUs (AMD EPYC).", "r²SCAN single point, 2 runs (40 atoms): 5 s (36 k-points) and 10 s (96 k-points) on 16 vCPUs (AMD EPYC).", "r²SCAN single point with band energies, 2 runs (40 atoms, 36 k-points): 7 s (bands at 25 k-points) and 9 s (bands at 46 k-points) on 16 vCPUs (AMD EPYC).", "Together these used 49 vCPU-minutes."]}}